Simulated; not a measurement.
{"film": "amorphous Ga–Zn oxide (Ga:Zn = 1:5)", "defect": "an oxygen vacancy", "method": "Plane-wave PAW DFT in VASP 6.6.1, with the potentials In_d, Ga_d_GW, Zn, O and H, at 450 eV, in a periodic amorphous cell of about 72 metal atoms, made self-consistent at the one k-point (¼, ¼, ¼). Each run begins with a rough one in PBEsol, which in a charged cell gives a BRMIX warning, as it starts from neutral atoms. Every run is a single point at a structure that r²SCAN relaxed in our DFT code, in a cell that a learned potential had quenched. A defect's structure is a minimum from a search about one site. It needn't be the lowest there, nor its charge the stable one. The cell has one defect for about 100 O, and a uniform background cancels any charge. Its O are matched to the perfect film's by the least movement, which also names any vacant site, and a distance from the defect is from the nearest of that site and its H. r²SCAN and LAK are meta-GGAs, and HSE06 is a screened hybrid. A shift is a core electron's binding energy, as XPS sees it, less its element's mean in the perfect cell. An initial-state shift has no hole, and is that of the depth of r²SCAN's 1s level, for the metals too. A shift with the hole comes from the cost in total energy of taking an electron from one atom's O 1s, In 3d, Ga 2p or Zn 2p shell and out of the cell, while the valence electrons relax, without spin, and the atoms and the other core electrons are held. That cost less the 1s level's depth is set against its mean over eight O, or two atoms of that metal, drawn at random from the perfect cell, and the difference is added to the initial-state shift. A defect's cell is aligned with the perfect one on the levels of the half of the atoms that lie furthest from the defect. The atoms described are any hydroxyl's O, the nearest metal to any H on metal and, where electrons are trapped, the nearby metal or pair of metals whose spheres gain most s electrons in r²SCAN. Beside an H, those must also match the metals that hold the electrons in our DFT code. If that leaves no O or no metal, the most changed one is added, which is that within 4 Å whose 1s level the defect moves most, up or down. In, Ga and Zn count as bonded to O within 2.65, 2.35 and 2.5 Å, and to H within 2.45, 2.2 and 2.25, and H to O within 1.3.", "film's_making": "The film is modelled by 7 cubic, periodic and stoichiometric cells of 150 atoms, with no surface and no hydrogen of their own. A learned potential cooled each from a melt, at 30 K/ps from 1,900 to 700 K, at no pressure. Most compositions were cooled more slowly, but those like this one then tend to crystallise. 1 more of this film's cells was dropped for beginning to crystallise. r²SCAN relaxed the cells to zero pressure, though a cube keeps a shear stress of about 1 GPa, and aged them: it put a vacancy (neutral, and +2) or a proton at each O, or a hydride beside each metal atom, relaxed, undid that and relaxed again, and kept any form that was over 0.04 eV lower with no O–O or metal–metal bond. A wider search can still find lower ones. A sputtered or ALD film isn't made so, and its structure may differ.", "known_errors": "An initial-state shift can have the wrong sign beside a defect: in our first 450 or so defects, r²SCAN's hole added 0.4 to 1.0 eV at a hydroxyl, and took 0.3 to 1.0 eV from a metal with trapped electrons, 0.2 ± 0.1 from a hydride's metal and 0.1 ± 0.2 from an O beside a vacancy. Beside a charged defect that was alone, with no free carriers, the shifts would be roughly 0.2 eV higher for each positive charge and lower for each negative one, which can be 100% of them, and that isn't added. The few drawn atoms leave the zero of the shifts with a hole unsure by about 0.04 eV, or 8% of a shift of 0.5 eV. In five defects' cells, a cutoff of 600 eV or four k-points moved r²SCAN's shifts by at most 0.01 eV, or 2% of their mean size. Between gases, such shifts were within about 5% of those of PySCF with all electrons, though each metal had only two or three gases. No larger cell was tried, and no second code has repeated a film.", "lab_check": "Against hydroxyls' measured O 1s shifts in eight crystalline hydroxides and oxyhydroxides, r²SCAN's were 14% (0.16 eV) off on average, mostly too small, which passes our bar of 25%. LAK's and HSE06's were 12% off. In amorphous InGaZnO₄, ZnGa₂O₄ and ZnAl₂O₄, seven separations of O 1s from a metal's line, less the same in that metal's own oxide, were 92% (0.23 eV) off in r²SCAN, which misses that bar, though the sources themselves scatter by 0.1 to 0.3 eV. The shifts of metal–metal bonds in GaSe and InSe had the right sign and were 33% too small, but are too few for a test. No shift at a vacancy or a hydride was checked.", "series": "XPS shifts: oxygen vacancies in amorphous Ga–Zn oxide (Ga:Zn = 1:5)", "cell": {"name": "cell 5, site 117", "atoms_with_no_defect": "Ga12 Zn60 O78", "side_Å": 12.34, "film's_density_g/cm³": 5.27}, "charge": "+2", "metals_about_the_vacant_site_in_the_perfect_film": "Zn4", "atoms_within_4_Å_of_the_defect_or_described_below,_by_their_numbers_in_this_cell,_xyz_in_Å": "the vacant site: 0.00 0.00 0.00; Zn 31: -1.14 0.88 0.58; O 95: 0.45 1.63 -0.64; Zn 41: 0.91 -1.36 0.89; O 89: -0.25 -0.17 1.86; Zn 39: -1.04 -0.05 -1.98; O 134: 2.41 -0.66 -0.13; Zn 52: 1.86 0.58 -1.61; O 90: -2.24 1.26 -1.15; O 82: 0.58 -0.10 -2.98; Zn 19: 1.27 2.73 0.69; O 143: -1.98 -1.72 -1.89; O 88: -1.23 -2.93 0.61; Zn 58: -1.00 2.97 -1.16; O 117: 2.32 1.68 1.94; O 111: -2.56 1.79 1.62; O 144: 0.69 -3.05 -1.66; Ga 3: -1.09 -3.21 -1.22; Zn 53: 3.39 0.28 1.23; Zn 20: 0.96 1.24 3.38; O 98: 1.35 -2.95 1.86; Zn 63: -0.97 -0.98 3.57; O 109: -0.54 3.74 0.88", "about_this_form": ["The film doesn't go back once this defect is undone, so its changes include a lasting rearrangement."], "atoms": [{"line": "O 1s of atom 109", "is": "the most changed O within 4 Å", "neighbours_(and_how_many_O_each_metal_has)": "Ga at 1.83 Å (4 O), Zn at 2.04 Å (4 O), Zn at 2.08 Å (4 O), Zn at 2.23 Å (5 O)", "from_the_defect_Å": 3.88, "in_the_perfect_film": "Ga at 1.90 Å (4 O), Zn at 2.00 Å (4 O), Zn at 2.03 Å (4 O), Zn at 2.12 Å (4 O)", "moved_from_there_Å": 0.23, "initial-state_shift_in_r²SCAN_eV": 0.0, "of_which_the_change_from_the_perfect_film_eV": -0.82, "shift_with_the_hole_eV": {"r²SCAN": -0.1, "LAK": -0.11, "HSE06": -0.08}}, {"line": "Zn 2p of atom 39", "is": "the most changed metal within 4 Å", "neighbours": "O at 1.90, 1.92, 1.96 and 2.38 Å; nearest metal Zn at 2.58 Å", "from_the_defect_Å": 2.24, "in_the_perfect_film": "O at 1.93, 1.94, 2.00 and 2.06 Å; nearest metal Zn at 2.74 Å", "moved_from_there_Å": 0.43, "initial-state_shift_in_r²SCAN_eV": 0.78, "of_which_the_change_from_the_perfect_film_eV": 0.75, "shift_with_the_hole_eV": {"r²SCAN": 0.59, "LAK": 0.63, "HSE06": 0.62}}], "other_atoms_within_4_Å": {"columns": "the atom (and its neighbours), its distance from the defect in Å, its initial-state shift in r²SCAN, and the change in that from the perfect film, in eV", "rows": ["Zn 31 (4 O) 1.55 0.74 0.37", "O 95 (Zn4) 1.81 0.06 -0.18", "Zn 41 (3 O, was 4 O) 1.86 0.35 0.22", "O 89 (Zn4) 1.88 -0.07 0.35", "O 134 (Zn4) 2.50 0.28 0.28", "Zn 52 (4 O) 2.53 0.00 -0.14", "O 90 (Zn4) 2.82 0.39 0.19", "O 82 (Zn4) 3.04 0.22 0.19", "Zn 19 (4 O) 3.09 0.03 -0.39", "O 143 (GaZn3) 3.23 0.42 0.14", "O 88 (Ga2Zn) 3.24 0.15 -0.08", "Zn 58 (5 O, was 4 O) 3.35 0.10 -0.45", "O 117 (Zn4) 3.46 -0.16 -0.70", "O 111 (GaZn3) 3.52 0.52 0.38", "O 144 (GaZn2, was GaZn3) 3.54 -0.18 -0.52", "Ga 3 (4 O) 3.61 -0.39 -0.28", "Zn 53 (3 O) 3.62 0.55 -0.26", "Zn 20 (5 O, was 4 O) 3.72 -0.31 0.11", "O 98 (Zn4) 3.74 -0.22 -0.29", "Zn 63 (5 O, was 4 O) 3.83 -0.10 0.07"]}, "initial-state_shifts_in_r²SCAN_of_the_cell's_77_O": {"mean_change_from_the_perfect_film_of_the_12_within_4_Å_eV": -0.09, "greatest_eV": {"here": 0.78, "at_the_same_sites_in_the_perfect_film": 0.86}, "number_over_+0.8_eV": {"here": 0, "at_the_same_sites_in_the_perfect_film": 2}}, "rough_addition_to_the_shifts_beside_the_defect_if_it_were_alone,_with_no_background_or_free_carriers,_as_a_point_charge_in_the_film's_calculated_static_permittivity_eV": 0.49, "mean_seconds_for_one_hole_on_16_vCPUs,_with_the_last_two_starting_from_r²SCAN's_orbitals": {"the start in PBEsol": 278, "r²SCAN": 284, "LAK": 327, "HSE06": 2274}, "run_times": ["r²SCAN ground state, with core levels and field gradients, in VASP, 2 runs (149 to 150 atoms): 395 to 617 s each on 16 vCPUs (AMD EPYC).", "single points with a core hole in r²SCAN, then LAK, then HSE06, in VASP, 2 runs (149 atoms): 2,842 to 3,485 s each on 16 vCPUs (AMD EPYC, Intel Xeon).", "LAK ground state, with core levels and field gradients, in VASP (149 atoms): 666 s on 16 vCPUs (AMD EPYC).", "HSE06 ground state, with core levels and field gradients, in VASP (149 atoms): 2,782 s on 16 vCPUs (AMD EPYC)."]}